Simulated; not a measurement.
{"formula": "Ta3AlC", "space_group": "Cmcm", "property": "surface energy and work function", "of": {"face": "(0 1 0)", "termination": "Al, with 2 Ta at 1.35 Å beneath it as cut"}, "method": {"name": "r²SCAN on a slab", "program": "dft", "known_error": "In our r²SCAN tests, work functions were 0.2 eV too low on average and up to 0.7 (37 faces of 16 crystals), and five elements' mean surface energies within 21% of measurement; compounds' are untested."}, "notes": ["The surface stress is rough: in our test on one face of a metal, it went from 0.8 to 1.9 N/m with the mesh and the thickness.", "The cut isn't flat, but goes round some atoms.", "The cut breaks 29.7 Ta–Al (2.71 to 2.78 Å) and 14.9 Ta–Ta (3.10 Å) bonds per nm², for the two new faces together.", "The slab is bare and stoichiometric. A learned potential (PET-OMat) chose its cut and starting positions, from which r²SCAN relaxed it. A reconstruction may have been missed, and no other thickness was tried.", "The values leave out spin–orbit coupling."], "structure": {"cell": {"a": 3.166, "b": 10.97, "c": 8.508}, "sites": [["Ta", "4c", 0, 0.0437, 0.25], ["Ta", "8f", 0, 0.3668, 0.0439], ["Al", "4c", 0, 0.744, 0.25], ["C", "4a", 0, 0, 0]], "relaxed_in": "r²SCAN", "starting_structure": "a calculated one from the Alexandria database", "slab": {"atoms": 30, "thickness_A": 16.5, "surface_cell": {"a": 3.17, "b": 8.51, "gamma": 90.0}}}, "values": {"surface_energy_J_per_m2": 2.61, "work_function_eV": 4.32, "tensile_surface_stress_averaged_over_directions_N_per_m": 2.1, "outer_atoms_move_out_from_slab_middle_A": {"Al": 0.03}}, "ground_state": {"method": "r²SCAN", "program": "dft", "energy_above_hull_meV_per_atom": 34, "magnetic_order": "none"}, "run_times": {"this_property": ["The learned potential PET-OMat, first guess at the structure, which DFT may not use (10 atoms): 15 s on 4 vCPUs (AMD EPYC).", "The learned potential PET-OMat, screening and relaxations of candidate slabs, 3 runs (at most 112 atoms): from 46 s (1 face) to 3.5 min (14 faces) on 16 vCPUs, summing to 5.8 min.", "r²SCAN relaxation in a fixed cell (50 atoms, 25 k-points, cell with vacuum, 7 steps): 36 s on 16 vCPUs (AMD EPYC).", "r²SCAN single point (50 atoms, 56 k-points, cell with vacuum): 4 s on one H100 GPU.", "r²SCAN single point, 2 runs (10 atoms): 28 s (1,568 k-points) and 62 s (1,512 k-points) on 4 vCPUs.", "r²SCAN single point (10 atoms, 1,440 k-points): 19 s on 16 vCPUs (AMD EPYC).", "r²SCAN relaxation in a fixed cell, 2 runs (cell with vacuum): 29 s (30 atoms, 60 k-points, 5 steps) and 43 s (20 atoms, 84 k-points, 6 steps) on 16 vCPUs (AMD EPYC).", "r²SCAN single point, 2 runs (cell with vacuum): 36 s (20 atoms, 180 k-points) and 36 s (30 atoms, 126 k-points) on 16 vCPUs (AMD EPYC).", "Together these used 2.6 vCPU-hours and 4 s of an H100.", "These runs were for 3 cuts of its faces together."]}}